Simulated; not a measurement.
{"formula": "ScMn4P2", "space_group": "P4_2/mnm", "property": "altermagnetism and spin splitting", "method": {"name": "r²SCAN", "program": "The DFT code and BoltzTraP2 26.3.1", "known_error": "Its classing of a given order agreed with a second analysis for all 137 antiferromagnets in our tests, and r²SCAN overstated the largest splitting by 40% in the one metal that we set against photoemission (Yang et al., arXiv:2405.12575)."}, "notes": ["The remaining notes are on the crystal's structure and ground state.", "r²SCAN can give a metal moments that are too large, or that the real one lacks, and can choose the wrong order."], "values": {"is_altermagnet": true, "largest_spin_moment_within_a_sphere_μB": 2.71, "wave_type": "d", "mean_splitting_in_the_top_1_eV_of_filled_states_eV": 0.068, "mean_splitting_in_the_bottom_1_eV_of_empty_states_eV": 0.062, "largest_splitting_in_those_filled_states_eV": 0.587, "largest_spin_polarisation_of_a_current_percent": null, "is_clearly_below_other_sorts_of_order": null, "best_other_order_less_best_altermagnet_meV_per_magnetic_atom": 31}, "structure": {"cell": {"a": 7.141, "c": 3.716}, "sites": [["Sc", "2a", 0, 0, 0], ["Mn", "8i", 0.1577, 0.5899, 0], ["P", "4f", 0.2938, 0.2938, 0]], "relaxed_in": "r²SCAN", "starting_structure": "a calculated one, made by putting other elements into a structure from the Materials Project or the Crystallography Open Database and relaxing it with the learned potential PET-OMat"}, "ground_state": {"method": "r²SCAN", "program": "dft", "energy_above_hull_meV_per_atom": 40, "magnetic_order": "antiferromagnetic"}, "notes_on_the_results": {"notes": ["In the calculated order, spins are parallel out to 2.59 Å, and opposed in all of the Mn–Mn pairs at 2.61 Å and in none at 3.72 Å. The real crystal's pattern can be another.", "It is an altermagnet, of d-wave type. No translation or inversion takes one spin's atoms to the other's, but a fourfold screw rotation does. So the two spins' bands are split, with a sign that changes across two surfaces through Γ. Of the orders that were searched, the best that isn't an altermagnet lies 59 meV per Mn higher. That compares the best order of each sort on the structure and k-points of the search's rougher runs, and so leaves out what each gains by relaxing. An order that alternates from cell to cell is no altermagnet. For each of the 5 distinct ways to double the cell, the one that is most like this order was also run, with no atom moved from this order's own relaxed structure. The lowest of those, which alternates across the (100) planes, lies 31 meV per Mn higher. The energy that is given for the best other order counts the lowest of the doubled cells too.", "The splittings leave out spin–orbit coupling, and are between each band and the same band of the other spin at its k-point. A mean splitting is over a mesh of 1,009 k-points that is skewed to keep off the planes where symmetry allows no splitting. The largest splitting found in the top 1 eV of the filled states is 0.59 eV, between −0.56 and +0.03 eV from the Fermi level, at a point near k = (0.21, 0.21, 0.05). Bands are paired in order of energy, which understates a splitting where they cross. By BoltzTraP2, at 300 K and with one relaxation time for both spins, a current is polarised by 2% at most, which is less than the k-mesh resolves. Here k is in the reciprocal axes of the conventional cell."]}, "run_times": {"this_property": ["r²SCAN single point with band energies (14 atoms, 448 k-points, bands at 504 k-points, spin-polarised): 66 s on 16 vCPUs (Intel Xeon).", "BoltzTraP2, band interpolation and Boltzmann transport for one spin (14 atoms, 8 bands, 192 irreducible k-points): 4 s on 16 vCPUs (AMD EPYC).", "r²SCAN single point, 6 runs (spin-polarised): from 15 s (14 atoms, 192 k-points) to 61 s (28 atoms, 96 k-points) on 16 vCPUs (Intel Xeon), summing to 4.5 min.", "Together these used 90 vCPU-minutes."]}}